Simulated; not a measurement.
{"formula": "YZrIrO6", "space_group": "P-31c", "property": "magnetic ordering temperature, exchange couplings and magnons", "method": {"name": "r²SCAN linear response, with a classical Monte Carlo", "program": "The DFT code and UppASD 6.0.2"}, "notes": ["The spins are turned slightly, with all the electrons free to relax, and the energy is mapped on E = −Σ J e·e over pairs of unit vectors, so a positive J favours parallel spins.", "The magnons are from linear spin-wave theory without anisotropy.", "The Curie–Weiss temperature is much rougher than an ordering temperature, and can have the wrong sign where couplings compete.", "A coupling's neighbours are the number of such pairs that an atom of its first site has, on average.", "With the same couplings, quantum spins S would have mean-field and Curie–Weiss temperatures (S + 1)/S times as large as these classical ones.", "The values leave out spin–orbit coupling.", "The remaining notes are on the crystal's structure and ground state.", "The magnetic orders were compared without spin–orbit coupling, which is strong on Ir, and can change which is lowest.", "r²SCAN can choose the wrong magnetic order, or give one to a crystal that really has none."], "caution": "Some of these results are doubtful; see the notes after them.", "structure": {"cell": {"a": 5.265, "c": 9.784}, "sites": [["Y", "2b", 0, 0, 0], ["Zr", "2c", "1/3", "2/3", 0.25], ["Ir", "2d", "2/3", "1/3", 0.25], ["O", "12i", 0.0187, 0.3609, 0.6371]], "relaxed_in": "r²SCAN", "starting_structure": "a calculated one from the Alexandria database"}, "values": {"neel_temperature_K": 78, "mean_field_temperature_K": 96, "curie_weiss_temperature_K": 0.17, "model_keeps_the_order": true, "magnon_bandwidth_meV": 44, "fastest_magnon_speed_km_per_s": 11, "slowest_magnon_speed_km_per_s": 3.7, "mean_spins_with_what_they_induce_μB": {"Ir": 1.94}, "chief_couplings": [{"pair": "Ir–Ir", "distance_Å": 5.27, "neighbours": 4, "spins": "parallel", "J_meV": 3.77}, {"pair": "Ir–Ir", "distance_Å": 5.27, "neighbours": 2, "spins": "parallel", "J_meV": -1.22}, {"pair": "Ir–Ir", "distance_Å": 5.76, "neighbours": 2, "spins": "opposed", "J_meV": -2.91}, {"pair": "Ir–Ir", "distance_Å": 5.76, "neighbours": 2, "spins": "opposed", "J_meV": -2.14}, {"pair": "Ir–Ir", "distance_Å": 5.76, "neighbours": 2, "spins": "opposed", "J_meV": -0.09}, {"pair": "Ir–Ir", "distance_Å": 7.8, "neighbours": 4, "spins": "opposed", "J_meV": -0.62}, {"pair": "Ir–Ir", "distance_Å": 7.8, "neighbours": 2, "spins": "opposed", "J_meV": 0.24}]}, "ground_state": {"method": "r²SCAN", "program": "dft", "energy_above_hull_meV_per_atom": 103, "magnetic_order": "antiferromagnetic"}, "notes_on_the_results": {"notes": ["In this calculation it is an insulator, with a gap of 0.41 eV. That is judged on a k-mesh, between whose points so narrow a gap may close. The moment on O (0.21 μB) counts as induced, and not as a spin. Induced moments are by Hirshfeld's partitioning.", "All of one atom's couplings add up to: Ir +24.9 meV. In such a sum each counts as positive where it favours this order. The model fades them out between 7 and 14 Å, and each sum is of the faded ones, though the chief couplings are given whole. Pairs that the crystal's symmetry relates have different couplings in this order, which no Heisenberg model on a rigid lattice would give. One cause may be that the order strains the cell, so that the pairs' lengths differ from those listed by up to 0.05 Å. The couplings are therefore averaged for all but the magnons, and then add up to: Ir +24.9 meV. In the model, parallel spins lie 12 meV per spin above this order, with the structure held.", "In the model this order is stable against every small turn, so no spiral, canting or other order lies lower.", "The response is on a k-mesh of 147 points, with a smearing of 0.05 eV.", "Moments on 4d and 5d elements, here Ir, often shrink when they're turned far, which this model leaves out.", "The remaining notes are on the crystal's structure and ground state.", "A distortion to a lower symmetry strains the crystal by up to 0.7% and shifts atoms by up to 0.08 Å, which is averaged out in the structure that is given.", "Without a U, the gap in r²SCAN of a compound with moments on an open d shell can be several times too narrow.", "By the formula's charges, its Ir has four 5d electrons, and in an octahedron spin–orbit coupling usually leaves such an ion with no moment (J = 0). So the real crystal may well have no moments on Ir, and no order of them. In our tests K₂OsBr₆ and Ba₂YIrO₆ kept their moments even with the coupling, though both are really non-magnetic (Warzanowski et al., doi:10.1103/PhysRevB.108.125120, 2023; and Hammerath et al., arXiv:1707.06027, 2017)."]}, "run_times": {"this_property": ["r²SCAN single point (18 atoms, 60 k-points, spin-polarised, light settings): 27 s on 4 vCPUs (AMD EPYC).", "r²SCAN single point with exchange couplings (18 atoms, 147 k-points, spin-polarised): 4.5 min on 16 vCPUs (Intel Xeon).", "UppASD, classical Heisenberg Monte Carlo temperature scan with the model's ground state and spin waves (2 spins and 98 couplings per cell, supercells of some thousands of spins): 76 s on 2 vCPUs (AMD EPYC).", "Together these used 76 vCPU-minutes."]}}